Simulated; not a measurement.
{"formula": "Ta", "space_group": "Im-3m", "property": "lattice thermal conductivity", "of": {"temperature_K": 300}, "method": {"name": "the phonons' Boltzmann equation with three-phonon, four-phonon and isotope scattering but none by electrons, and wave-like tunnelling between branches, on forces from r²SCAN", "program": "The DFT code, phono3py 4.13 and FourPhonon 1.3, with our own scripts for the force constants", "known_error": "In our test on six metals, against the lattice's part in published calculations that have the electrons' scattering, three came within 15% and three were about 2 to 4 times too high, and four carbides and nitrides that we checked for their high values were 4 to 9 times too high."}, "notes": ["The conductivity is a mean over directions, for the perfect lattice as it is at 0 K, whether or not that survives to this temperature.", "The force constants were fitted to the forces in 66 randomly displaced supercells.", "In r²SCAN the crystal has no gap, or one of under 0.1 eV. Heat that electrons carry, which is most of a good metal's, is left out, and so is their scattering of phonons. In our test, InAs, InSb and black phosphorus, whose calculated gaps are under 0.1 eV, came within 13% of their measured conductivities. Cu, TiC and θ-TaN came within 15% of the lattice's part in published calculations that have that scattering, but W was 4 times as high. Al was about 2 to 3.5 times as high as published even without it.", "The strongest bonds set the cubic forces' share, which says little of a loosely held atom.", "The carriers' medians are weighted by the heat that each mode carries, and that of the free path needn't be the product of the other two. These medians follow whichever modes still carry the heat, so more scattering can raise them.", "Branches are counted from the lowest at each wavevector.", "The phonons' mesh has 29,791 wavevectors, and a listed mode's share of the heat is that of all its equivalent wavevectors together. The modes nearest Γ also stand for the longer waves that the mesh misses, so their shares, and those of the lowest frequencies, depend on the mesh. The four-phonon rates are sampled at random, so the lifetime and share of a mode that is scattered mostly that way can be far off.", "The grains' walls are taken to scatter every phonon.", "The heat capacity and the diffusivity too are the vibrations' alone.", "The supercells' electrons are smeared by 0.2 eV, which weakens any anomaly that comes from the Fermi surface.", "Wavevectors q are in the reciprocal axes of the conventional cell.", "The values leave out spin–orbit coupling.", "The remaining notes are on the crystal's structure and ground state.", "A real form can lie above another if it is made at high pressure or temperature. DFT can also misrank two forms, as r²SCAN puts rutile above anatase, and hcp Co above bcc."], "caution": "Some of these results are doubtful; see the notes after them.", "values": {"conductivity_W_per_m_K": 93, "isotopically_pure_conductivity_W_per_m_K": 93, "conductivity_in_100_nm_grains_W_per_m_K": 45, "lattice_thermal_diffusivity_mm2_per_s": 42, "isochoric_heat_capacity_MJ_per_m3_K": 2.23, "heat_carriers": {"median_free_path_nm": 100, "median_speed_km_per_s": 2.0, "median_lifetime_ps": 26, "percent_of_heat_capacity_that_carries_half_the_heat": 22}, "frequency_below_which_heat_is_carried_cm-1": {"50%": 107, "90%": 141}, "percent_of_heat_by_frequency_cm-1": {"0 to 20": 3, "20 to 40": 3, "40 to 60": 5, "60 to 80": 11, "80 to 100": 19, "100 to 120": 25, "120 to 140": 23, "140 to 160": 10, "over 160": 1}, "percent_of_heat_by_branch": {"1": 34, "2": 45, "3": 22}, "modes_that_carry_the_most_heat": [{"branch": 3, "at": "q = (1/31, 1/31, 0)", "equivalent_wavevectors": 12, "frequency_cm-1": 19, "speed_km_per_s": 4.2, "lifetime_ps": 440, "percent_of_heat": 1.3}, {"branch": 3, "at": "q = (2/31, 0, 0)", "equivalent_wavevectors": 6, "frequency_cm-1": 27, "speed_km_per_s": 4.1, "lifetime_ps": 530, "percent_of_heat": 0.6}, {"branch": 3, "at": "q = (2/31, 1/31, 1/31)", "equivalent_wavevectors": 24, "frequency_cm-1": 33, "speed_km_per_s": 4.1, "lifetime_ps": 150, "percent_of_heat": 0.6}, {"branch": 3, "at": "q = (3/31, 1/31, 0)", "equivalent_wavevectors": 24, "frequency_cm-1": 42, "speed_km_per_s": 3.9, "lifetime_ps": 120, "percent_of_heat": 0.4}, {"branch": 1, "at": "q = (1/31, 1/31, 0)", "equivalent_wavevectors": 12, "frequency_cm-1": 9, "speed_km_per_s": 1.9, "lifetime_ps": 590, "percent_of_heat": 0.4}, {"branch": 3, "at": "q = (3/31, 2/31, 1/31)", "equivalent_wavevectors": 48, "frequency_cm-1": 50, "speed_km_per_s": 3.9, "lifetime_ps": 51, "percent_of_heat": 0.4}, {"branch": 3, "at": "q = (4/31, 3/31, 1/31)", "equivalent_wavevectors": 48, "frequency_cm-1": 66, "speed_km_per_s": 3.6, "lifetime_ps": 36, "percent_of_heat": 0.3}, {"branch": 3, "at": "q = (5/31, 2/31, 1/31)", "equivalent_wavevectors": 48, "frequency_cm-1": 70, "speed_km_per_s": 3.4, "lifetime_ps": 39, "percent_of_heat": 0.3}], "heat_capacity_weighted_anharmonic_linewidth_percent_of_frequency": 0.25, "cubic_forces_at_classical_thermal_displacements_percent_of_harmonic": 12, "four_phonon_percent_of_heat_carrying_phonons_scattering": 22, "tunnelling_percent_of_conductivity": 0}, "measured": ["Measured: thermal conductivity 54.4 W/(m K) (annealed).", "Measured: thermal conductivity 57 W/(m K) (273 K).", "Measured: thermal conductivity 54.4 W/(m K) (bcc, 273 to 373 K)."], "structure": {"cell": {"a": 3.305}, "sites": [["Ta", "2a", 0, 0, 0]], "relaxed_in": "r²SCAN", "starting_structure": "a measured one from the Crystallography Open Database"}, "ground_state": {"method": "r²SCAN", "program": "dft", "energy_above_hull_meV_per_atom": 9, "magnetic_order": "none"}, "notes_on_the_results": {"notes": ["Its phonons live so long that scattering by electrons, which is left out, may well dominate. So the conductivity may be several times too high, and fall too fast with temperature.", "The conductivity would be 174% higher without four-phonon scattering, and 41% lower in the relaxation-time approximation. The rise without four-phonon scattering is more than those collisions' share suggests, partly since it rests on modes with little other scattering, which are sampled coarsely.", "A separate calculation of its harmonic spectrum, by frozen waves, found no imaginary mode at its own wavevectors.", "The remaining notes are on the crystal's structure and ground state.", "The crystal lies 9 meV per atom above another structure of this formula, a measured one (COD 2105715) in space group P-42_1m."]}, "run_times": {"this_property": ["Drawing of randomly displaced supercells: 1 s on 4 vCPUs (AMD EPYC).", "r²SCAN single point, 68 runs: from 12 s (16 atoms, 72 k-points) to 76 s (30 atoms, 80 k-points) on 16 vCPUs, summing to 33 min.", "r²SCAN single point, 2 runs (18 atoms, 48 k-points): 16 to 43 s each on 4 vCPUs.", "phono3py and FourPhonon, phonon Boltzmann transport with three-phonon scattering and randomly sampled four-phonon processes, after a fit of force constants to given forces (1 atom, 29,791 three-phonon q-points): 11 min on 16 vCPUs (Intel Xeon).", "Together these used 12 vCPU-hours."]}}